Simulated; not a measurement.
{"formula": "Rb2YGaCl6", "space_group": "R-3", "property": "band gap", "method": {"name": "HSE06, without phonons or spin–orbit coupling, but for the values that name the coupling", "program": "dft"}, "notes": ["Coordinates of k are in the reciprocal axes of the conventional cell."], "structure": {"cell": {"a": 7.826, "c": 17.476}, "sites": [["Rb", "6c", 0, 0, 0.2506], ["Y", "3a", 0, 0, 0], ["Ga", "3b", 0, 0, 0.5], ["Cl", "18f", 0.029, 0.4311, 0.752]], "relaxed_in": "r²SCAN+rVV10", "starting_structure": "a calculated one from the Alexandria database"}, "values": {"band_gap_eV": 4.42, "gap_type": "direct", "valence_top_at": "zone-boundary point k = (0, 0, 1.5)", "conduction_bottom_at": "zone-boundary point k = (0, 0, 1.5)", "least_direct_gap_eV": 4.42, "band_gap_with_spin_orbit_eV": 4.42}, "ground_state": {"method": "r²SCAN+rVV10", "program": "dft", "energy_above_hull_meV_per_atom": 82, "band_gap_eV": 3.76, "magnetic_order": "none"}, "notes_on_the_results": {"notes": ["The valence bands are as high at the zone-boundary point k = (0.5, 0, 0.5), to within 0.01 eV.", "Spin–orbit coupling doesn't change the gap in r²SCAN on this structure, and so is taken not to change HSE06's."], "on_the_method": {"known_error": "In our tests on ten ionic halides to which it gave 4 to 6 eV, HSE06 was 1.1 to 2.6 eV narrower than the measured band gap."}}, "run_times": {"this_property": ["HSE06 single point with band energies (10 atoms, 3×3×3 k-mesh, bands at 4 k-points): 22 s on 16 vCPUs (Intel Xeon).", "r²SCAN single point, 2 runs (10 atoms): 10 s (3×3×3 k-mesh) and 16 s (5×5×5 k-mesh) on 4 vCPUs (Intel Xeon).", "r²SCAN single point with band energies, 2 runs (10 atoms, 3×3×3 k-mesh): 12 s (bands at 27 k-points) and 14 s (bands at 48 k-points) on 4 vCPUs (Intel Xeon).", "r²SCAN+SOC single point with band energies (10 atoms, 3×3×3 k-mesh, with a search for the band edges over many further k-points): 8 s on 16 vCPUs (AMD EPYC).", "Together these used 11 vCPU-minutes.", "Of these, the runs added for a study of the band edges with spin–orbit coupling (methods run: r²SCAN, r²SCAN+SOC) used 5.6 vCPU-minutes.", "A calculation may also rest on runs that weren't added for it."]}}